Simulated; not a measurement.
{"material": "P6₃/mmc BN(0001) on P6₃/mmc Ti(0001)", "what": "A dielectric film's permittivity, and the inverse capacitance of its ideal interface, calculated in r²SCAN+rVV10", "check_against_measurements": "The interface capacitance from this method failed its check against measurements, so it is only an ideal, abrupt interface's and shouldn't be taken for a real device's. On six measured capacitors it did worse than guessing, being about 60 m²/F too low for two of amorphous Al₂O₃, for which sapphire stood in, and from 7 too low to 9 too high for the others. The permittivities were far better than guessing, but also missed the bars that were set beforehand: the static one through a few crystals with soft modes, and the electronic one narrowly.", "cell": {"method": "Both lattices are from r²SCAN+rVV10 in VASP, and the electrode is strained to fit the film. This is the pair's smallest fit, whose faces needn't be those that would grow. The learned potential PET-MAD, with D3's dispersion, relaxed 32 placings and chose the endings and how the two lie. r²SCAN+rVV10 in our DFT code then relaxed the stack to 0.01 eV/Å, within any symmetry that it nearly had, and with the electrode's last 3 Å held where that potential left it. The DFT runs have no spin. It wasn't searched for unstable modes, and nothing tests whether the two would react.", "film": {"bulk_lattice_lengths_A": [2.502, 2.502, 6.471], "atoms": 64, "thickness_between_outer_atoms_A": 23.0, "plane_at_the_interface_before_relaxing": "4 B and 4 N"}, "electrode": {"bulk_lattice_lengths_A": [2.93, 2.93, 4.638], "atoms": 15, "thickness_between_outer_atoms_A": 9.4, "plane_at_the_interface_before_relaxing": "3 Ti", "strain_in_the_plane": "−1.4% and −1.4%"}, "shortest_distance_across": "2.21 Å, from the electrode's Ti to the film's B"}, "definitions": "The permittivity is along the film's normal. For a film of thickness t, 1/C per area is t/(ε ε₀) plus this one interface's inverse capacitance, and a capacitor's other interface adds its own. t counts from where the film would begin if all its atoms had the density of its middle, and each Å by which that plane is moved into the film adds 11.29/ε m²/F. A negative value only means that the film acts thinner than t. The added oxide thickness is the same quantity in Å of SiO₂. The electrode's imperfect screening is included. A small part of that, the Fermi level's rise within its bands, was worked out from its levels outside the program. Here t counts from 0.32 Å above the electrode's highest atom. Our DFT code's own output counts t from the input's dielectric_boundary, midway between the two sides, and lacks that small part, so it prints another value.", "with_relaxed_ions": {"method": "r²SCAN+rVV10, on 6×6 k-points with 0.15 eV of Gaussian smearing. A charged sheet over the film draws in 3×10¹² electrons per cm², and the values come from a straight line through the potential's change in the film. The ions relax in its field, at 0 K, with the film free along its normal and in shear but clamped in its plane. Constant forces cancel those that the first relaxation left.", "program": "Our DFT code (PAW, 500 eV)", "known_error": "The permittivity was a median of 4% from measurements at room temperature, on 39 crystals, but four of the five measured above 30 came out 18 to 110% too high. The inverse capacitance failed its check, and in trials on about 40 stacks a thicker film, a tighter relaxation or an electrode's finer k-mesh moved it by up to 0.8 m²/F, but for one that then fell into another structure.", "errors_from_the_lines_bend_and_any_leak_alone": {"permittivity": 0.003, "inverse_capacitance_m2_per_F": 0.05}, "static_permittivity": 3.26, "inverse_interface_capacitance_m2_per_F": -5.9, "added_oxide_thickness_A": -2.0}, "with_frozen_ions": {"method": "r²SCAN+rVV10, on 6×6 k-points with 0.15 eV of Gaussian smearing. A charged sheet over the film draws in 3×10¹² electrons per cm², and the values come from a straight line through the potential's change in the film. The ions are frozen.", "program": "Our DFT code (PAW, 500 eV)", "known_error": "The permittivity was 5% too high on average, against 36 measured crystals. This inverse capacitance wasn't compared with measurements. A k-mesh twice as fine moved it by up to 0.3 m²/F on ten electrodes. VASP repeated it within 0.5 on five of the six stacks that had a value in both codes.", "errors_from_the_lines_bend_and_any_leak_alone": {"permittivity": 0.003, "inverse_capacitance_m2_per_F": 0.05}, "electronic_permittivity": 2.73, "inverse_interface_capacitance_m2_per_F": -6.6, "added_oxide_thickness_A": -2.3}, "bulk_crystal": {"method": "The dielectric response of the film's bulk crystal in r²SCAN+rVV10, along the film's normal, at 0 K and in a fixed cell", "program": "our DFT code", "known_error": "Against measurements, the electronic value was 5% too high on average (41 crystals). The static one was a median of 5% off (43), but up to 60% too high where a mode is soft, and over three times too high in rutile.", "pressure_at_this_lattice_GPa": -0.4, "static_permittivity": 3.34, "electronic_permittivity": 2.77}, "structure": {"about": "As relaxed above. The first 64 atoms are the film's.", "cell_in_the_plane_A": [[5.005, 0.0], [-2.502, 4.334]], "symbols": "B N B N B N B N B N B N B N B N B N B N B N B N B N B N B N B N B N B N B N B N B N B N B N B N B N B N B N B N B N B N B N B N Ti Ti Ti Ti Ti Ti Ti Ti Ti Ti Ti Ti Ti Ti Ti", "positions_A": "-0.42 1.73 40.20; 0.83 1.01 40.20; 0.83 1.00 36.92; -0.42 1.73 36.92; -0.42 1.73 33.65; 0.83 1.01 33.65; 0.84 1.00 30.38; -0.41 1.73 30.38; -0.41 1.72 27.12; 0.84 1.00 27.12; 0.84 0.99 23.85; -0.41 1.72 23.85; -0.41 1.70 20.58; 0.84 0.98 20.59; 0.83 0.97 17.24; -0.41 1.68 17.37; -1.68 3.90 40.20; -0.42 3.17 40.20; -0.42 3.17 36.92; -1.67 3.89 36.92; -1.67 3.89 33.65; -0.42 3.17 33.65; -0.41 3.17 30.38; -1.66 3.89 30.38; -1.66 3.89 27.12; -0.41 3.17 27.12; -0.41 3.16 23.85; -1.66 3.88 23.85; -1.66 3.87 20.59; -0.41 3.15 20.59; -0.41 3.11 17.24; -1.67 3.85 17.39; 2.08 1.73 40.20; 3.33 1.01 40.20; 3.33 1.00 36.92; 2.08 1.73 36.92; 2.08 1.73 33.65; 3.34 1.01 33.65; 3.34 1.00 30.38; 2.09 1.73 30.38; 2.09 1.72 27.12; 3.34 1.00 27.12; 3.35 0.99 23.85; 2.09 1.72 23.85; 2.09 1.70 20.59; 3.35 0.98 20.59; 3.36 0.97 17.24; 2.10 1.69 17.38; 0.83 3.90 40.20; 2.08 3.17 40.20; 2.08 3.17 36.92; 0.83 3.89 36.92; 0.83 3.89 33.65; 2.08 3.17 33.65; 2.09 3.17 30.38; 0.84 3.89 30.38; 0.84 3.89 27.12; 2.09 3.17 27.12; 2.09 3.16 23.85; 0.84 3.88 23.85; 0.84 3.87 20.59; 2.09 3.15 20.59; 2.09 3.13 17.58; 0.85 3.84 17.38; -0.41 1.67 6.00; 0.43 0.23 8.19; -0.41 1.68 10.68; 0.51 0.10 12.90; -0.41 1.68 15.02; 2.10 3.12 6.00; 2.93 1.67 8.19; 2.10 3.12 10.57; 2.77 1.67 12.90; 2.10 3.13 15.37; 2.10 0.23 6.00; 0.43 3.12 8.19; 2.10 0.23 10.56; 0.51 3.27 12.91; 2.09 0.24 15.25"}, "run_times": ["structure search with the learned potential PET-MAD and D3 (79 atoms): 154 s on 16 vCPUs (Intel Xeon).", "r²SCAN+rVV10 relaxation of the stack in our DFT code (79 atoms): 297 s on 16 vCPUs (AMD EPYC).", "r²SCAN+rVV10 gating of the stack with frozen ions in our DFT code (79 atoms): 227 s on 16 vCPUs (AMD EPYC).", "r²SCAN+rVV10 gating of the stack with relaxed ions in our DFT code (79 atoms): 1,240 s on 16 vCPUs (AMD EPYC).", "r²SCAN+rVV10 dielectric response of the bulk crystal in our DFT code (4 atoms): 15 s on 16 vCPUs (AMD EPYC)."]}